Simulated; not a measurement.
{"formula": "PdH2S4O14", "space_group": "P2_1/c", "property": "surface energy and band edges", "of": {"face": "(1 0 0)", "termination": "H, with O at 0.70 Å beneath it as cut"}, "method": {"name": "r²SCAN+rVV10 on a slab, with HSE06 for the band edges that are marked so", "program": "dft", "known_error": "Magnets with a gap are untested, and on ten faces of other crystals ionisation energies were on average 0.8 eV too low in r²SCAN and 0.4 eV off in HSE06, and up to 1.7 and 1.1 too low."}, "notes": ["The slab was started in the crystal's magnetic order, and no other was tried at the face.", "Layers, chains or molecules can stay where the learned potential left them, with forces under the limit, so the outer atoms' moves are unsure.", "The moments are sizes, for each element's outermost atoms, however deep those lie. Each is within a sphere whose radius is about 0.4 of its atom's shortest bond, so a change in that bond at the face changes the value by that alone.", "The cut breaks only hydrogen bonds, 6.5 H···O (1.57 Å) per nm², for the two new faces together.", "The slab's atoms weren't shaken in DFT, so any distortion that orders the orbitals at the face may have been missed. In our tests with a U on six faces whose ions have a choice of orbitals, shaking lowered two surface energies, by 12 and 23%.", "The slab is bare and stoichiometric. A learned potential (PET-OMat) chose its cut and starting positions, from which r²SCAN+rVV10 relaxed it, with its middle held. A reconstruction may have been missed.", "The remaining notes are on the crystal's structure and ground state.", "Without a U, the gap in r²SCAN+rVV10 of a compound with moments on an open d shell can be several times too narrow.", "r²SCAN+rVV10 can choose the wrong magnetic order, or give one to a crystal that really has none."], "caution": "The crystal's structure or ground state is in some doubt; see the notes after the results.", "values": {"surface_energy_J_per_m2": 0.23, "cleavage_energy_meV_per_A2": 28.8, "ionisation_energy_eV": 7.46, "electron_affinity_eV": 5.58, "ionisation_energy_hse06_eV": 8.48, "electron_affinity_hse06_eV": 5.05, "gap_at_face_eV": 1.88, "tensile_surface_stress_averaged_over_directions_N_per_m": -0.1, "outer_atoms_move_out_from_slab_middle_A": {"H": -0.51}, "moment_within_spheres_of_topmost_atoms_μB": {"Pd": 1.4}, "their_moment_within_spheres_in_the_crystal_μB": {"Pd": 1.4}}, "structure": {"cell": {"a": 9.184, "b": 6.803, "c": 9.066, "beta": 116.98}, "sites": [["Pd", "2a", 0, 0, 0], ["H", "4e", 0.4693, 0.2132, 0.5598], ["S", "4e", 0.2035, 0.6818, 0.8843], ["S", "4e", 0.274, 0.1355, 0.6145], ["O", "4e", 0.0686, 0.6873, 0.7188], ["O", "4e", 0.1457, 0.0033, 0.4651], ["O", "4e", 0.1667, 0.2375, 0.1479], ["O", "4e", 0.208, 0.6475, 0.4822], ["O", "4e", 0.3559, 0.2401, 0.0339], ["O", "4e", 0.3595, 0.6226, 0.898], ["O", "4e", 0.3842, 0.0133, 0.7437]], "relaxed_in": "r²SCAN+rVV10", "starting_structure": "a calculated one from the Materials Project", "slab": {"atoms": 126, "thickness_A": 24.6, "surface_cell": {"a": 6.8, "b": 9.07, "gamma": 90.0}}}, "ground_state": {"method": "r²SCAN+rVV10", "program": "dft", "energy_above_hull_meV_per_atom": 0, "magnetic_order": "ferromagnetic", "kind_of_order_is_decided_in_this_method": false}, "notes_on_the_results": {"notes": ["The remaining notes are on the crystal's structure and ground state.", "The magnetic order is undecided, since the lowest states are too close to rank with confidence."]}, "run_times": {"this_property": ["The learned potential PET-OMat, first guess at the structure, which DFT may not use (42 atoms): 15 s on 4 vCPUs (Intel Xeon).", "The learned potential PET-OMat, screening and relaxations of candidate slabs, 5 runs: from 10 s (at most 96 atoms) to 18 min (at most 200 atoms, 8 faces) on 16 vCPUs, summing to 39 min.", "r²SCAN+rVV10 relaxation in a fixed cell, 6 runs (6 k-points, spin-polarised, cell with vacuum): from 1.9 min (84 atoms, 10 steps) to 11 min (126 atoms, 17 steps) on 16 vCPUs, summing to 26 min.", "r²SCAN+rVV10 single point, 12 runs (spin-polarised): from 13 s (42 atoms, 3×3×3 k-mesh) to 6.5 min (210 atoms, 6 k-points, cell with vacuum) on 16 vCPUs, summing to 15 min.", "r²SCAN+rVV10 single point with band energies, 4 runs (spin-polarised): from 13 s (42 atoms, 20 k-points, bands at 1 k-point) to 10 min (210 atoms, 6 k-points, bands at 14 k-points, cell with vacuum) on 16 vCPUs, summing to 18 min.", "HSE06 single point with band energies (42 atoms, 20 k-points, bands at 3 k-points, spin-polarised): 61 s on 16 vCPUs (AMD EPYC).", "HSE06 single point, 3 runs (spin-polarised, cell with vacuum): from 2.8 min (84 atoms, 4 k-points) to 5.3 min (126 atoms, 2 k-points) on 16 vCPUs, summing to 12 min.", "Together these used 30 vCPU-hours.", "These runs were for 3 cuts of its faces together."]}}